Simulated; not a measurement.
{"formula": "Sr2Ag2RuO6", "space_group": "C2/m", "property": "band gap", "method": {"name": "HSE06, without phonons or spin–orbit coupling", "program": "dft", "known_error": "In our one test on a magnet of a 4d or 5d metal HSE06's gap was about 2 eV wider than the measured one, and in 44 magnetic insulators of 3d metals it missed by 0.7 eV on average."}, "notes": ["The least direct gap is taken within one spin.", "Coordinates of k are in the reciprocal axes of the conventional cell.", "The remaining notes are on the crystal's structure and ground state.", "Without a U, r²SCAN can turn an insulating oxide or halide with moments into a metal.", "r²SCAN can give a metal moments that are too large, or that the real one lacks, and can choose the wrong order."], "caution": "Some of these results are doubtful; see the notes after them.", "values": {"band_gap_eV": 0.54, "gap_type": "indirect", "valence_top_at": "zone-boundary point k = (0, 0, 0.5)", "conduction_bottom_at": "zone-boundary point k = (0, 1, 0)", "least_direct_gap_eV": 0.69, "least_direct_gap_at": "zone-boundary point k = (0, 0, 0.5)"}, "structure": {"cell": {"a": 6.029, "b": 10.574, "c": 6.229, "beta": 96.87}, "sites": [["Ag", "4g", 0, 0.1362, 0], ["Sr", "4h", 0, 0.3346, 0.5], ["Ru", "2c", 0, 0, 0.5], ["O", "4i", 0.2796, 0, 0.663], ["O", "8j", 0.11, 0.1366, 0.324]], "relaxed_in": "r²SCAN", "starting_structure": "a calculated one from the Alexandria database"}, "ground_state": {"method": "r²SCAN", "program": "dft", "energy_above_hull_meV_per_atom": 146, "band_gap_eV": 0.0, "magnetic_order": "ferromagnetic", "kind_of_order_is_decided_in_this_method": false}, "notes_on_the_results": {"notes": ["Both edges belong to the majority spin.", "HSE06 can hold up moments and open a false gap in a compound of a 4d or 5d metal that is really a metal, as many ruthenates and molybdates are.", "The structure was relaxed as a metal's, since r²SCAN leaves it no gap.", "The remaining notes are on the crystal's structure and ground state.", "The magnetic order is undecided, since the lowest states are too close to rank with confidence.", "The ground state leaves out spin–orbit coupling, which is strong on Ru, and can change or remove the moments, and with them the order and any gap."]}, "run_times": {"this_property": ["HSE06 single point with band energies, 3 runs (11 atoms, 80 k-points, spin-polarised): from 59 s (bands at 5 k-points) to 67 s (bands at 9 k-points) on 16 vCPUs (AMD EPYC), summing to 3.1 min.", "PBEsol+U single point (11 atoms, 18 k-points, spin-polarised): 8 s on 4 vCPUs (AMD EPYC).", "PBEsol+U search for the lowest filling of the orbitals (11 atoms, 18 k-points, spin-polarised, light settings): 58 s on 4 vCPUs (AMD EPYC).", "PBEsol+U single point, 5 runs (11 atoms, 18 k-points, spin-polarised): 7 to 8 s each on 4 vCPUs (AMD EPYC), summing to 36 s.", "Together these used 57 vCPU-minutes."]}}